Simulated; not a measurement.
{"formula": "TiSnO3", "space_group": "R-3", "property": "point defect", "of": {"defect": "interstitial H"}, "method": {"name": "DD-RSH-CAM supercell at one k-point, with the atoms held where r²SCAN+rVV10 left them after a search in PBEsol, and corrected for its size", "program": "Our DFT code for the hybrid's energies, with VASP 6.6.1 for the search and the defect's orbitals, our DFT code for the band gap and the permittivities, and pydefect 0.10.1 for the correction", "known_error": "Hydrogen's levels were 0.13 eV from measured ones on average in eight semiconductors. Those checks against measurement, and any on this hybrid's levels in the notes, took its energies from VASP, and weren't repeated with our DFT code's, which are used here."}, "notes": ["Charges from +1 to −1 were calculated, in a supercell of 60 atoms whose images lie 10.1 Å apart. There, at one mean-value k-point, away from Γ, VASP relaxed ten defect structures with PBEsol, and then, with r²SCAN+rVV10, the best at each charge that the defect held. A relaxation stops, often at its first step in the second functional, once it is predicted to gain under 4 meV more in the first or 8 meV in the second, and that gain is counted. One that runs out of steps may have up to 50 meV left. The size correction (after Kumagai and Oba) uses a static permittivity of 10 to 30 by axis.", "Only its likeliest places were calculated, so a lower one may have been missed. Only the nearest neighbours are listed, so longer bonds may be left out.", "The remaining notes are on the crystal's structure and ground state.", "The gap in r²SCAN+rVV10 is typically 20 to 30% too narrow, by our tests."], "caution": "Some of these results are doubtful; see the notes after them.", "structure": {"cell": {"a": 5.061, "c": 20.541}, "sites": [["Ti", "6c", 0, 0, 0.1701], ["Sn", "6c", 0, 0, 0.393], ["O", "18f", 0.0012, 0.3554, 0.5519]], "relaxed_in": "r²SCAN+rVV10", "starting_structure": "a calculated one from the Materials Project"}, "values": {"host_band_gap_eV": 2.51, "stable_charges": [1, 0, -1], "transition_levels": [{"charges": "+1/0", "above_valence_band_eV": 1.64, "below_conduction_band_eV": 0.87}, {"charges": "0/-1", "above_valence_band_eV": 2.01, "below_conduction_band_eV": 0.5}]}, "ground_state": {"method": "r²SCAN+rVV10", "program": "our DFT code", "energy_above_hull_meV_per_atom": 27, "magnetic_order": "none"}, "notes_on_the_results": {"notes": ["VASP then ran DD-RSH-CAM on three of the defect's structures and on the perfect cell, with the atoms held. Those are the states that were stable in r²SCAN or might become so, and the hybrid hasn't tested any other charge. The valence-band top is the perfect cell's highest level, moved by r²SCAN's step from its k-point to the true top, and the gap of 2.5 eV is DD-RSH-CAM's by our DFT code. These values leave out spin–orbit coupling, which hardly changes the ground state's gap. DD-RSH-CAM's share of exact exchange falls from 100% at short range to 18% at long range, which is the inverse of the crystal's electronic permittivity, and is half way between at 0.4 Å. Where a band edge is made of d levels whose shell isn't full, DD-RSH-CAM's gap can be far too wide: by 1 to 3 eV in the monoxides from MnO to NiO (Liu et al., 2020, J. Phys.: Condens. Matter 32, 015502). In our tests it is 0.7 eV too wide in TiO₂, whose shell is empty, and in LiCoO₂, whose cobalt has no moment, it is 6.5 eV where HSE06 gives 4.2. Our DFT code then ran each of VASP's DD-RSH-CAM supercells again, with its own PAW files, starting from VASP's spins, and sought no other spin. The hybrid's energies and forces, the potentials for its size corrections and the perfect cell's levels are all our DFT code's. VASP's runs give only the shapes and heights of the defect's orbitals, which decide whether a state counts, and the atoms' shares of the spin.", "As the Fermi level rises through the gap, the defect's charge goes from +1 to 0, then −1. (+1/0) lies 1.64 eV above the valence-band top and 0.87 eV below the conduction-band bottom. (0/−1) lies 2.01 eV above the valence-band top and 0.50 eV below the conduction-band bottom.", "Counting from the valence-band top, the study from r²SCAN+rVV10's energies, in HSE06's gap of 1.9 eV, has (+1/−1) at 1.25 eV. That puts (+1/−1) 0.65 eV below HSE06's conduction-band bottom. That study's figures are by VASP.", "At a charge of +1, it has 1 O at 0.98 Å. At a charge of 0, with one unpaired electron and 65% of the atoms' spin on one Ti, it has 1 O at 0.97 Å. At a charge of −1, it has 1 Sn at 1.87 Å.", "At a charge of 0, DD-RSH-CAM leaves a force of 1.1 eV/Å, net of any in the perfect cell, on an atom, so that state might gain up to some tenths of an eV by relaxing."]}, "run_times": {"this_property": ["Our DFT code, r²SCAN DFPT permittivity and Born charges with their ground state (10 atoms, 108 k-points, further k-points of its own for the field's response): 14 s on 16 vCPUs (AMD EPYC).", "Our DFT code, RPA@r²SCAN dielectric matrix at one q-point with its ground state (10 atoms, 4 k-points, 634 empty bands, 150 eV screening cutoff): 9 s on 16 vCPUs (Intel Xeon).", "Our DFT code, DD-RSH-CAM single point (10 atoms, 108 k-points): 30 s on 16 vCPUs (Intel Xeon).", "Our DFT code, DD-RSH-CAM's screened stand-in single point with band energies (10 atoms, 108 k-points, bands at 2 k-points): 65 s on 16 vCPUs (Intel Xeon).", "Our DFT code, r²SCAN single point, 2 runs (10 atoms): 6 s (81 k-points) and 10 s (256 k-points) on 4 vCPUs (AMD EPYC).", "Our DFT code, r²SCAN single point with band energies, 3 runs (10 atoms, 81 k-points): from 8 s (bands at 33 k-points) to 10 s (bands at 69 k-points) on 4 vCPUs (AMD EPYC), summing to 26 s.", "Our DFT code, HSE06 single point with band energies (10 atoms, 108 k-points, bands at 2 k-points): 52 s on 16 vCPUs (Intel Xeon).", "Our DFT code, r²SCAN single point with band energies (10 atoms, 196 k-points, bands at 4 k-points): 5 s on 4 vCPUs (AMD EPYC 9R45).", "Our DFT code, r²SCAN DFPT Γ-point phonons, permittivity and Born charges with their ground state (10 atoms, 108 k-points, further k-points of its own for the field's response): 67 s on 4 vCPUs (Intel Xeon 6975P-C).", "pydefect, finite-size charge corrections, 22 runs: 2 to 4 s each on 4 vCPUs, summing to 54 s.", "Our DFT code, DD-RSH-CAM single point of a supercell, 4 runs (1 k-point): from 2.2 min (60 atoms) to 18 min (61 atoms, spin-polarised) on 4 vCPUs, summing to 32 min.", "Its runs, timed or not, include those on the perfect crystal, and the semilocal search for the defect's structures."]}}